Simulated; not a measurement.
{"step": "Al(CH3)3* → Al(CH3)2* + CH3*", "covered_by": "Me-amd*, 4 in the cell, or 2.5 a nm²", "abbreviations": {"Me-amd": "N,N'-dimethylacetamidinate, C4H9N2"}, "face": "RuAl(100)", "about": "Part of a network of reactions for the thermal atomic layer deposition of RuAl on itself. The slab was cut from the crystal at rev-vdW-DF2's lattice (a = 2.993 Å), and is 8.8 Å thick, with its lowest 57% of atoms held and Al outermost. In rev-vdW-DF2 it had the lowest surface energy of 8 endings of 5 low-index faces that aren't polar, each in its smallest cell, at chemical potentials midway between those of the film's equilibria with its two neighbouring solids. In rev-vdW-DF2's tests of this slab with Cl, CO and an adatom, a finer k-mesh than the energies' moved an energy of adsorption by up to 0.02 eV (0.9%), a wider cell (where the site was the same) by 0.02 eV (0.9%), and more held layers by 0.02 eV (1.2%), where the percentages are of those energies' mean size.", "method": "Plane-wave PAW DFT in our DFT code. rev-vdW-DF2 made the structures and vibrations, from starts that learned potentials proposed, and r²SCAN+rVV10, optB88-vdW and RPBE are single points on those structures. optB88-vdW is close kin to rev-vdW-DF2, so their agreement shows little. RPBE has no dispersion, so it binds large fragments too weakly, to the slab and to each other. A star marks what is adsorbed. Energies are electronic, with no zero-point energy unless they say so. PET-MAD ran with D3 dispersion. The slab is Al72Ru54, with its lowest 72 atoms held, in a cell of 1.61 nm² by 27.5 Å, with a dipole correction. Its k-mesh is 2×2 shifted for structures and 3×3 for energies, which are extrapolated from a Gaussian smearing of 0.2 eV. Each energy had a search for lower electronic states. rev-vdW-DF2's also tested for a magnet, and the other methods have spin only where it found one. In a bond or a structure the slab's atoms are marked (s) and the layer's (l), and z is from the slab's highest atom under the layer alone. Atoms count as bonded within 1.22 times the sum of their covalent radii plus 0.1 Å, and hollows of different stacking aren't told apart. Wavenumbers are with the slab held still, so by the reduced mass the stretch of a bond to one of its atoms is too low, by up to about half where that atom is much the lighter. The layer is held still too, so the stretch of a heavy atom's bond to one of its light atoms can be several times too low. The layer's copies are spectators, and whatever the equation names is added to them. Every structure has that same count, which stay whole on the slab but are arranged anew, and its energy is taken against the layer alone, as its own search arranged it, which needn't be the lowest way. What is added can squeeze the spectators into the rest of a small cell, which can cost more than on a wide face at this coverage. Only a metal atom that is added, bare or in a complex, may bond to spectators, and not if one of its ligands is their like. Any other bond to one counts as another species, and so as another step. Whether such a layer would form, or last at a process's temperature, isn't tested here. Each reactant and product is at its lowest found, in a cell of its own with the whole layer. But Al(CH3)3* was sought by landing the free molecule, so a lower form may lie behind a barrier. A path may pass through such a form, and the values still count from the given one.", "the_layer_alone_in_rev-vdW-DF2": {"copies_by_their_bonds": {"N to 1 Al (×2)": 4}}, "search": "The learned potential PET-MAD began 18 scans and 40 guesses with the bonds half made, tried tops in 64 further arrangements of the spectators, and refined the lowest. DFT tried 2 of its lowest paths, and a lower one may exist. Moves between sites, of the spectators too, are taken to be faster than the step.", "known_errors": ["Against 15 barriers of small molecules on Ru, Rh, Ir and NiAl, derived from measurements (three are those of functionals that match molecular beams, one of them RPBE), the mean absolute error was 0.41 eV (46% of the mean size) in rev-vdW-DF2, 0.50 (55%) in r²SCAN+rVV10, 0.35 (39%) in optB88-vdW and 0.16 (18%) in RPBE. On average rev-vdW-DF2 put the 7 from the gas 0.56 eV (77%) too low, the 5 splittings on the surface 0.29 eV (31%) too low and the 3 recombinations 0.28 eV (22%) too high. In rev-vdW-DF2, 29 differences between them of over 0.2 eV (0.87 on average) were 58% off, and 86% had the right sign. So rev-vdW-DF2 missed our pass mark (0.2 eV and 25%, with differences under 50% off and 85% right in sign). RPBE met it. Trends between faces are barely tested. No measured case had a halogen, a precursor or a large ligand, or was on Mo or a silicide.", "In all 26 whole reactions that were checked against tabulated enthalpies (of metal halides, carbonyls and RuO₄), all four methods put the way from the gaseous precursor to the film too far uphill, by a mean 1.6 to 1.9 eV a molecule (47% to 57% of the mean size). Their spread doesn't show this error, and how it's shared among the steps is unknown.", "That check is of clean faces. Among spectators only two values were checked, water's binding among O on Ru and CO's barrier to burning among O on Rh (with 0.44 of a layer, against the measured 0.5), and the mean absolute error was 0.18 eV (20% of the mean size) in rev-vdW-DF2, 0.33 (37%) in r²SCAN+rVV10, 0.18 (21%) in optB88-vdW and 0.27 (30%) in RPBE. These are too few for a pass.", "A lower arrangement may exist. A fragment that is no step's reactant has seldom had such a start.", "Of 161 random states and tops on covered faces, a search twice as long from another seed found one lower by over 0.1 eV for 29 (18%), by 1.12 eV at most, and only a higher one for 25. It found one for 1 of the 2 that had none.", "In 14 random cases with no spin in the narrower cells, VASP's r²SCAN+rVV10 gave the saddles' heights over their two ends within 0.008 eV of this program's on average (1.0% of their mean size), and 0.04 eV at worst."], "outcome": "The top is a saddle that was converged on DFT's forces, with a negative curvature along its mode. DFT relaxations from its two sides gave the structures before and after it. Those could stop at 0.05 eV/Å, so either may be a shelf and no true minimum.", "top_above_the_reactants_eV": {"covered": {"rev-vdW-DF2": 0.96, "r²SCAN+rVV10": 1.16, "optB88-vdW": 0.9, "RPBE": 0.89, "range": "0.27 eV, 28% of their mean size (0.26 eV without RPBE)"}, "clean": {"rev-vdW-DF2": 0.95, "r²SCAN+rVV10": 1.13, "optB88-vdW": 0.91, "RPBE": 0.85}}, "top_above_the_free_molecule_eV": {"covered": {"rev-vdW-DF2": -0.05, "r²SCAN+rVV10": -0.16, "optB88-vdW": -0.18, "RPBE": 1.93, "range": "2.11 eV, 364% of their mean size (0.13 eV without RPBE)", "signs": "differ, but only by RPBE's"}, "clean": {"rev-vdW-DF2": -0.54, "r²SCAN+rVV10": -0.58, "optB88-vdW": -0.56, "RPBE": 0.3}}, "top_above_the_products_eV": {"covered": {"rev-vdW-DF2": 0.87, "r²SCAN+rVV10": 0.94, "optB88-vdW": 0.82, "RPBE": 0.84, "range": "0.12 eV, 14% of their mean size (0.12 eV without RPBE)"}, "clean": {"rev-vdW-DF2": 0.51, "r²SCAN+rVV10": 0.49, "optB88-vdW": 0.54, "RPBE": 0.61}}, "reaction_energy_eV": {"covered": {"rev-vdW-DF2": 0.08, "r²SCAN+rVV10": 0.21, "optB88-vdW": 0.08, "RPBE": 0.05, "range": "0.16 eV, 152% of their mean size (0.13 eV without RPBE)", "signs": "agree"}, "clean": {"rev-vdW-DF2": 0.43, "r²SCAN+rVV10": 0.63, "optB88-vdW": 0.37, "RPBE": 0.24}}, "rise_of_the_top_from_the_clean_face_eV": {"rev-vdW-DF2": 0.49, "r²SCAN+rVV10": 0.43, "optB88-vdW": 0.39, "RPBE": 1.63, "range": "1.24 eV, 169% of their mean size (0.10 eV without RPBE)", "signs": "agree"}, "rates": {"about": "By transition-state theory, at kT/h over the highest in free energy of the top and the two sides, with no tunnelling, diffusion or count of equivalent paths. Where two fragments meet, a constant is per site, and is to be multiplied by both coverages. The adsorbate's atoms vibrate harmonically on a rigid slab, with imaginary modes and those under 50 cm⁻¹ raised to that, which understates the entropy of what is loosely bound. They leave out the layer's own vibrations and the entropy of its arrangements.", "°C": [200, 300, 400], "forward": {"rev-vdW-DF2_zero_point_change_to_the_top_eV": -0.05, "rev-vdW-DF2_prefactor_over_the_top_at_300_°C_per_s": "9.6e+12", "log10_rate_constant_per_s": {"rev-vdW-DF2": [3.3, 5.0, 6.2], "r²SCAN+rVV10": [1.1, 3.2, 4.7], "optB88-vdW": [3.8, 5.5, 6.6], "RPBE": [4.0, 5.6, 6.7], "range": [2.9, 2.4, 2.0], "range_without_RPBE": [2.7, 2.3, 1.9]}}, "backward": {"rev-vdW-DF2_zero_point_change_to_the_top_eV": -0.04, "rev-vdW-DF2_prefactor_over_the_top_at_300_°C_per_s": "8.6e+12", "log10_rate_constant_per_s": {"rev-vdW-DF2": [4.0, 5.6, 6.7], "r²SCAN+rVV10": [3.3, 5.0, 6.2], "optB88-vdW": [4.6, 6.1, 7.2], "RPBE": [4.4, 5.9, 7.0], "range": [1.3, 1.1, 1.0], "range_without_RPBE": [1.3, 1.1, 1.0]}}, "from_the_gas": {"about": "Of an ideal gas that is trapped at every collision, and then either leaves or takes this step, on 15 sites a nm². It assumes a free way to where the path begins, which may be a ready hole in the layer, so the real chance may be orders of magnitude lower.", "collisions_per_site_and_s_at_10_Pa": [9500.0, 8600.0, 8000.0], "log10_chance_per_collision_if_the_way_in_is_free": {"rev-vdW-DF2": [-6.8, -6.7, -6.7], "r²SCAN+rVV10": [-5.7, -5.8, -5.9], "optB88-vdW": [-5.5, -5.6, -5.7], "RPBE": [-27.9, -24.2, -21.5], "range": [22.4, 18.6, 15.8], "range_without_RPBE": [1.3, 1.1, 1.0]}}}, "in_rev-vdW-DF2": {"apart": {"Al(CH3)3*": "Al to 4 Al and 1 Ru; C to 1 Al (×2)", "Al(CH3)2*": "Al to 4 Al and 1 Ru; C to 1 Al; Al to a spectator's N", "CH3*": "C to 1 Al"}, "along_the_path": {"before": {"eV_against_the_top_on_the_structures_mesh": -0.86, "parting_Al1–C6_Å": 2.15, "bonded": "Al to 4 Al and 1 Ru; C to 1 Al (×2)"}, "top": {"eV_against_the_top_on_the_structures_mesh": 0.0, "parting_Al1–C6_Å": 3.5, "bonded": "Al to 4 Al and 1 Ru; C to 2 Al"}, "after": {"eV_against_the_top_on_the_structures_mesh": -0.42, "parting_Al1–C6_Å": 4.13, "bonded": "Al to 4 Al and 1 Ru; C to 1 Al (×2)"}}, "at_the_top": {"bonds_to_the_slab_Å": {"Al1–Ru(s)": [2.47], "Al1–Al(s)": [2.75, 2.85, 2.91, 3.0], "C6–Al(s)": [2.26, 2.35]}, "own_bonds_Å": {"Al1–C2": 2.0, "Al1–C10": 2.04}, "bader_charge_e": -0.4, "bader_charges_e": {"Al1": 1.96, "C2": -0.67, "C6": -0.76, "C10": -0.71}, "work_function_eV": {"the_layer_alone": 2.05, "with_it": 2.31}, "wavenumbers_cm-1": "206i 78 147 155 168 186 200 214 244 267 304 315 320 391 524 544 564 569 597 616 702 1120 1147 1176 1377 1381 1395 1400 1406 1410 2885 2906 2906 2943 2956 2970 2993 3015 3035", "to_the_nearest_spectators_Å": ["H13–H(l) 1.96", "H12–H(l) 2.11", "H8–H(l) 2.35"], "structure_Å": "Al1 0.00 0.00 1.59; C2 -0.15 -1.25 3.14; H3 -0.99 -0.93 3.78; H4 0.76 -1.14 3.76; H5 -0.28 -2.33 2.93; C6 3.31 1.10 1.83; H7 3.01 0.18 2.38; H8 4.35 1.26 2.18; H9 2.69 1.92 2.22; C10 0.17 1.75 2.61; H11 0.92 1.51 3.38; H12 0.52 2.69 2.15; H13 -0.77 2.00 3.13; Ru(s) 0.08 -0.14 -0.88; Al(s) 2.42 -0.04 -0.02; Al(s) -2.25 -0.17 -0.16; Al(s) -0.01 -2.44 -0.15; Al(s) 0.04 2.15 -0.12; Al(s) 4.19 1.87 -0.11; H(l) -2.69 1.62 3.22; H(l) 0.83 4.56 3.09; H(l) 5.67 2.90 3.22"}}, "notes": ["Some of the clean face's values are from a cell of another width.", "In RPBE the reactant lies above the free molecule at this structure, so barriers and rates from that state mean little there."], "doubts": ["The barrier to getting through the layer from the gas has no estimate here, and may be what limits this step."], "run_times": ["a search for a fragment's layers with the learned potential PET-MAD (246 atoms): 6,100 s on 16 vCPUs (AMD EPYC).", "anneals by molecular dynamics, and relaxations with a learned potential, and not DFT (186 atoms): 142 s on one shared H100.", "relaxations with a learned potential, and not DFT (186 atoms): 2 s on one shared H100.", "rev-vdW-DF2 relaxation of a slab in our DFT code, 5 runs (186 atoms): 394 to 580 s each on 16 vCPUs (AMD EPYC, Intel Xeon).", "rev-vdW-DF2 single point on a slab in our DFT code, with a search for lower electronic states, 4 runs (186 to 199 atoms): 67 to 484 s each on 16 vCPUs (AMD EPYC, Intel Xeon).", "a search for a fragment's poses with the learned potential PET-MAD (139 atoms): 931 s on 16 vCPUs (AMD EPYC).", "a search for a step's saddles with the learned potential PET-MAD, 2 runs (139 to 199 atoms): 4,604 to 4,741 s each on 16 vCPUs (AMD EPYC, Intel Xeon).", "a search for a fragment's poses among spectators with the learned potential PET-MAD (199 atoms): 2,506 s on 16 vCPUs (AMD EPYC).", "rev-vdW-DF2 search for a saddle and its ends in our DFT code, with the learned potential PET-MAD choosing the steps (199 atoms): 1,643 s on 16 vCPUs (AMD EPYC).", "r²SCAN+rVV10 single point on a slab in our DFT code, with a search for lower electronic states, 2 runs (186 to 199 atoms): 220 to 371 s each on 16 vCPUs (AMD EPYC, Intel Xeon).", "optB88-vdW single point on a slab in our DFT code, with a search for lower electronic states, 2 runs (186 to 199 atoms): 117 to 398 s each on 16 vCPUs (Intel Xeon).", "RPBE single point on a slab in our DFT code, with a search for lower electronic states, 2 runs (186 to 199 atoms): 133 to 143 s each on 16 vCPUs (AMD EPYC, Intel Xeon).", "rev-vdW-DF2 force constants of an adsorbate by finite differences in our DFT code, 3 runs (199 atoms): 626 to 2,580 s each on 16 vCPUs (AMD EPYC, Intel Xeon)."]}